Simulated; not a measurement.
{"material": "amorphous SiO₂/largely crystalline HfO₂ with an oxide layer of Th, at 3.6×10¹⁴ cations/cm²", "family": "thinner and thicker dipole layers between amorphous silica and largely crystalline hafnia", "design": {"dopant": "Th", "codopant": null, "share": 50, "cations": 4}, "added_cations_1e14_per_cm2": {"Th": 3.63}, "method": "Learned potentials made this structure. NEP89 quenched the two films, and PET-MAD relaxed them, and then, with every mass set to 25 u, melted the middle of the stack at 5000 K, held it at 3200 K for 4.5 ps, cooled it to 1400 K in 9 ps and then to 100 K, and relaxed it. r²SCAN at 500 eV (PAW, Γ point, dipole correction) then relaxed it for up to 12 steps, towards 0.12 eV/Å. Atoms tagged 0 stayed where the potentials put them, and those tagged 2 moved as one body. The undoped stacks' and crystalline oxides' values were calculated beforehand in the DFT code, with the same PAW files. A threshold shift is the vacuum step of a blank, which is the same stack with a layer of HfO₂, less this stack's. The blank's layer has as many cations as this one. What HSE06 adds to the blank is taken from a blank with eight. No cell was tested for whether bonds still join the silica to the hafnia.", "check_against_measurements": "At this dose the method failed its check. With La, Al and Y, mean shifts from the blank were 0.165 V off, where predicting no shift gives 0.166, though the three came out in the measured order. From the stack with no layer, which wasn't the check's zero, they were 0.05 V off. The measured values were interpolated or scaled from other doses, and the other elements and quantities are unchecked at this one. No measured shift was compared for Th.", "limits": "There is no silicon channel, gate metal or fixed charge, and the layer was put at the interface by hand. The potentials have no explicit long-range electrostatics. PET-MAD's energies favour large dipoles more than r²SCAN's do, so it probably exaggerates differences between layers. The slab's free faces can set its gap. The melt's height is fixed by an assumed volume for each oxide, which the added thickness mostly repeats.", "note": "This is one small glass. Its step scatters from glass to glass by 0.6 to 1.2 V, depending on the layer, so only the mean of many is a prediction. A state's shares are as the DFT code divides it among the atoms, and another division would give other shares.", "zero_of_the_shifts": "The blank only adds HfO₂ to HfO₂, which should shift nothing, yet its vacuum step lies 0.21 ± 0.05 V from that of the stack with no layer, for an unknown cause. So the zero of these shifts is unsure by about that much, and those from the blank were mostly more negative than the measured ones.", "threshold_shift_of_all_cells_V": {"mean": -0.391, "standard_error": 0.071, "cells": 128, "mean_from_the_stack_with_no_layer": -0.178}, "r2SCAN": {"vacuum_step_hafnia_less_silica_eV": -0.734, "slab_gap_eV": 3.802, "highest_filled_state_shares": {"Si": 0.0, "O": 0.95, "Hf": 0.04, "Th": 0.0}, "lowest_empty_state_shares": {"Si": 0.04, "O": 0.24, "Hf": 0.0, "Th": 0.71}, "threshold_shift_V": -0.601, "largest_force_left_eV_per_angstrom": 0.051, "dopants": {"Th": {"effective_coordination_number": 5.84, "oxygen_bond_angstrom": 2.359, "share_of_its_oxygens_on_Si": 0.41, "share_of_its_oxygens_on_Hf": 0.73}}, "Si_O_Si_bridges": 41, "oxygens_on_one_Si": 15, "O_O_bonds": 0}, "structure_from_the_learned_potentials": {"cell_angstrom": [10.5, 10.5, 28.0], "elements": "Si O O Si Si O O O O Si O O O Si O Si O Si O O O O Si O Si Si Si Si O O Si O O O Si Si Si Si O O O O Si O O O Si O O O O O O O O Si O O O O O O O O O Si O Si O Si O Si O O O Hf O O Hf O Hf Hf Hf O O Hf Hf O Hf O O O Hf O Hf O O O O O Hf Hf O O Hf O Hf O O O O O O Hf Hf O O Hf O O O O O Hf O Hf O O O Hf O Hf O O O Hf Hf O O Hf O O O O O Th O Th O Th O O O O Th O", "tags": "011110101110101011011100011100110011010010000101001111111101111000100001212211212121211222211211112122212211112111122122121122222212211212112121111111111111", "positions_angstrom": [[6.169, 8.598, 8.572], [0.638, 2.244, 11.779], [10.099, 3.229, 9.664], [0.015, 0.762, 11.657], [7.902, 3.659, 12.291], [3.147, 6.063, 6.813], [3.09, 6.128, 15.377], [7.966, 6.501, 6.07], [5.249, 8.337, 9.864], [9.575, 10.339, 14.548], [1.092, 4.964, 14.301], [3.481, 0.656, 8.233], [6.821, 10.26, 13.569], [1.668, 5.991, 7.503], [5.898, 8.133, 12.224], [1.436, 3.488, 6.204], [2.5, 1.76, 14.382], [3.753, 2.492, 13.684], [7.749, 8.847, 8.764], [1.228, 7.444, 11.339], [5.148, 1.327, 10.235], [1.138, 10.137, 11.48], [9.06, 3.06, 6.55], [9.16, 4.525, 7.194], [2.323, 1.757, 8.42], [0.165, 3.701, 11.121], [6.616, 4.796, 10.584], [2.07, 6.278, 10.57], [2.502, 4.258, 5.191], [5.231, 5.897, 5.413], [8.285, 7.393, 9.595], [9.504, 4.234, 12.129], [0.892, 1.212, 8.942], [1.892, 6.64, 8.983], [4.584, 7.896, 11.295], [2.479, 4.61, 15.01], [6.396, 6.218, 6.557], [1.851, 8.792, 12.029], [6.425, 4.864, 7.494], [9.197, 1.808, 7.583], [1.56, 8.483, 13.592], [5.918, 7.503, 7.413], [6.14, 3.351, 6.917], [2.119, 2.193, 6.868], [5.834, 2.175, 7.987], [3.017, 2.779, 9.511], [3.899, 4.96, 5.84], [3.42, 8.975, 11.693], [10.445, 3.09, 5.609], [4.702, 3.563, 6.168], [4.433, 8.279, 14.508], [3.772, 2.488, 12.049], [1.354, 4.84, 10.953], [2.45, 3.654, 16.345], [3.654, 6.522, 11.031], [4.289, 2.759, 10.564], [5.121, 4.134, 10.26], [9.375, 0.766, 10.358], [7.493, 2.953, 6.035], [6.762, 4.914, 12.219], [7.11, 6.228, 9.875], [8.649, 8.134, 10.99], [5.114, 1.917, 14.295], [9.209, 6.753, 8.401], [0.376, 6.528, 6.583], [5.028, 0.92, 8.651], [9.534, 0.233, 12.862], [9.854, 1.72, 9.066], [5.696, 10.062, 8.151], [9.309, 6.097, 6.953], [1.32, 4.409, 7.564], [4.383, 6.235, 16.38], [7.273, 10.292, 20.991], [7.44, 8.063, 17.28], [2.019, 2.557, 22.757], [5.523, 3.928, 21.282], [7.043, 2.916, 16.36], [1.606, 6.309, 18.469], [3.775, 6.512, 22.384], [3.225, 1.563, 17.738], [2.023, 3.927, 21.284], [7.212, 10.017, 18.186], [9.022, 9.179, 21.284], [8.417, 1.194, 18.451], [5.526, 5.367, 22.808], [7.117, 2.886, 18.411], [0.093, 4.861, 18.089], [7.271, 7.767, 20.8], [0.275, 6.514, 22.384], [0.27, 7.766, 20.8], [9.023, 7.808, 22.757], [5.545, 9.283, 19.141], [2.67, 8.438, 15.296], [5.525, 0.117, 22.807], [1.696, 1.41, 16.211], [2.473, 8.864, 19.044], [9.46, 6.391, 18.739], [0.692, 0.198, 17.952], [2.02, 7.807, 22.759], [1.841, 3.811, 19.177], [2.022, 9.178, 21.286], [7.275, 6.513, 22.384], [3.768, 7.766, 20.801], [9.183, 3.634, 19.127], [0.273, 1.264, 22.382], [0.273, 10.291, 20.994], [10.286, 1.697, 18.828], [5.462, 6.585, 19.202], [9.648, 5.198, 16.284], [8.481, 0.688, 15.367], [0.269, 2.515, 20.798], [2.901, 10.108, 16.289], [7.887, 3.683, 14.08], [7.654, 4.869, 15.803], [7.37, 6.762, 18.804], [9.023, 0.117, 22.808], [3.766, 2.515, 20.798], [7.057, 1.817, 14.492], [0.275, 5.043, 20.995], [2.024, 0.116, 22.808], [0.295, 2.692, 17.239], [5.52, 2.558, 22.753], [4.015, 5.268, 17.613], [3.531, 7.001, 18.932], [2.026, 5.365, 22.809], [3.773, 1.264, 22.382], [9.02, 2.558, 22.753], [3.773, 5.042, 20.994], [5.521, 7.808, 22.756], [9.023, 3.929, 21.282], [5.871, 1.175, 18.331], [7.274, 1.265, 22.38], [3.772, 10.291, 20.994], [4.01, 7.726, 17.046], [5.868, 9.963, 16.521], [5.522, 9.179, 21.283], [3.558, 3.418, 18.33], [7.268, 2.518, 20.797], [5.399, 3.642, 19.18], [4.331, 10.327, 17.798], [9.024, 5.367, 22.808], [8.861, 9.142, 19.185], [7.274, 5.044, 20.992], [7.527, 2.008, 12.448], [7.668, 3.581, 10.503], [10.21, 6.691, 14.363], [3.625, 4.082, 14.012], [0.33, 8.337, 18.275], [5.823, 6.04, 15.742], [6.56, 8.316, 14.894], [7.319, 4.981, 17.83], [8.049, 6.436, 14.542], [0.506, 0.176, 15.138], [0.844, 7.708, 16.086], [7.368, 10.001, 11.599], [9.098, 8.792, 14.496]]}, "structure_after_r2SCAN": {"cell_angstrom": [10.5, 10.5, 28.0], "elements": "Si O O Si Si O O O O Si O O O Si O Si O Si O O O O Si O Si Si Si Si O O Si O O O Si Si Si Si O O O O Si O O O Si O O O O O O O O Si O O O O O O O O O Si O Si O Si O Si O O O Hf O O Hf O Hf Hf Hf O O Hf Hf O Hf O O O Hf O Hf O O O O O Hf Hf O O Hf O Hf O O O O O O Hf Hf O O Hf O O O O O Hf O Hf O O O Hf O Hf O O O Hf Hf O O Hf O O O O O Th O Th O Th O O O O Th O", "tags": "011110101110101011011100011100110011010010000101001111111101111000100001212211212121211222211211112122212211112111122122121122222212211212112121111111111111", "positions_angstrom": [[6.169, 8.598, 8.572], [0.576, 2.264, 11.775], [10.099, 3.236, 9.641], [-0.043, 0.787, 11.631], [7.863, 3.696, 12.217], [3.147, 6.063, 6.813], [2.963, 6.217, 15.218], [7.966, 6.501, 6.07], [5.21, 8.33, 9.83], [9.478, 10.388, 14.485], [1.0, 4.996, 14.148], [3.481, 0.656, 8.233], [6.748, 10.347, 13.49], [1.668, 5.991, 7.503], [5.844, 8.189, 12.187], [1.436, 3.488, 6.204], [2.405, 1.857, 14.253], [3.683, 2.573, 13.596], [7.749, 8.847, 8.764], [1.177, 7.45, 11.278], [5.145, 1.352, 10.223], [1.057, 10.158, 11.385], [9.06, 3.06, 6.55], [9.16, 4.525, 7.194], [2.323, 1.757, 8.42], [0.141, 3.723, 11.102], [6.595, 4.83, 10.508], [2.052, 6.276, 10.566], [2.502, 4.258, 5.191], [5.231, 5.897, 5.413], [8.291, 7.411, 9.59], [9.459, 4.291, 12.06], [0.892, 1.212, 8.942], [1.892, 6.64, 8.983], [4.534, 7.922, 11.269], [2.392, 4.69, 14.855], [6.396, 6.218, 6.557], [1.781, 8.822, 11.928], [6.425, 4.864, 7.494], [9.197, 1.808, 7.583], [1.454, 8.562, 13.482], [5.918, 7.503, 7.413], [6.14, 3.351, 6.917], [2.119, 2.193, 6.868], [5.834, 2.175, 7.987], [3.021, 2.813, 9.454], [3.899, 4.96, 5.84], [3.349, 9.008, 11.58], [10.445, 3.09, 5.609], [4.702, 3.563, 6.168], [4.289, 8.36, 14.358], [3.732, 2.54, 11.968], [1.348, 4.839, 10.936], [2.393, 3.737, 16.196], [3.624, 6.531, 11.048], [4.288, 2.803, 10.507], [5.105, 4.173, 10.166], [9.336, 0.777, 10.325], [7.493, 2.953, 6.035], [6.718, 4.941, 12.137], [7.088, 6.272, 9.828], [8.648, 8.149, 10.979], [5.037, 1.998, 14.217], [9.209, 6.753, 8.401], [0.376, 6.528, 6.583], [5.028, 0.92, 8.651], [9.449, 0.273, 12.808], [9.854, 1.72, 9.066], [5.696, 10.062, 8.151], [9.309, 6.097, 6.953], [1.32, 4.409, 7.564], [4.235, 6.338, 16.237], [7.122, 10.475, 20.806], [7.286, 8.202, 17.104], [1.869, 2.739, 22.572], [5.373, 4.111, 21.096], [6.922, 3.025, 16.224], [1.46, 6.462, 18.329], [3.624, 6.694, 22.199], [3.052, 1.676, 17.647], [1.872, 4.109, 21.099], [7.083, 10.204, 17.98], [8.872, 9.361, 21.099], [8.287, 1.369, 18.289], [5.375, 5.549, 22.623], [6.985, 3.053, 18.266], [-0.038, 5.023, 17.939], [7.121, 7.949, 20.615], [0.124, 6.696, 22.199], [0.12, 7.948, 20.615], [8.872, 7.99, 22.572], [5.427, 9.44, 18.959], [2.557, 8.564, 15.178], [5.374, 0.299, 22.622], [1.582, 1.532, 16.08], [2.336, 9.023, 18.85], [9.315, 6.561, 18.551], [0.538, 0.353, 17.773], [1.87, 7.989, 22.574], [1.689, 3.961, 19.003], [1.872, 9.36, 21.1], [7.124, 6.696, 22.198], [3.617, 7.948, 20.616], [9.053, 3.803, 18.953], [0.123, 1.446, 22.197], [0.122, 10.473, 20.809], [10.156, 1.86, 18.651], [5.321, 6.726, 19.04], [9.524, 5.325, 16.123], [8.385, 0.726, 15.327], [0.119, 2.697, 20.613], [2.809, 10.253, 16.129], [7.85, 3.721, 13.989], [7.524, 4.974, 15.651], [7.217, 6.924, 18.638], [8.872, 0.299, 22.622], [3.616, 2.697, 20.613], [6.977, 1.874, 14.416], [0.124, 5.225, 20.81], [1.873, 0.298, 22.623], [0.178, 2.85, 17.068], [5.37, 2.74, 22.568], [3.847, 5.404, 17.484], [3.386, 7.14, 18.774], [1.875, 5.548, 22.624], [3.623, 1.446, 22.197], [8.87, 2.74, 22.568], [3.623, 5.224, 20.809], [5.37, 7.99, 22.571], [8.873, 4.111, 21.097], [5.736, 1.334, 18.162], [7.123, 1.447, 22.195], [3.622, 10.473, 20.809], [3.879, 7.837, 16.884], [5.736, 10.116, 16.349], [5.372, 9.361, 21.098], [3.415, 3.541, 18.185], [7.118, 2.7, 20.612], [5.261, 3.795, 19.009], [4.202, 10.485, 17.642], [8.874, 5.549, 22.622], [8.709, 9.304, 18.997], [7.124, 5.226, 20.807], [7.468, 2.054, 12.364], [7.65, 3.621, 10.413], [10.103, 6.745, 14.256], [3.569, 4.172, 13.885], [0.187, 8.487, 18.1], [5.678, 6.129, 15.607], [6.426, 8.39, 14.78], [7.191, 5.129, 17.667], [7.91, 6.521, 14.392], [0.424, 0.247, 15.014], [0.749, 7.793, 15.952], [7.308, 10.065, 11.533], [9.004, 8.847, 14.436]]}, "run_times": ["melt and quench of 2 cells with the learned potential PET-MAD, 64 runs (156 atoms): 2,173 to 4,870 s each on 4 vCPUs (AMD EPYC, Intel Xeon).", "r²SCAN relaxation, 128 runs (156 atoms): 116 to 802 s each on 16 vCPUs (AMD EPYC, Intel Xeon).", "HSE06 single point, 4 runs (156 atoms): 356 to 681 s each on 16 vCPUs (AMD EPYC, Intel Xeon)."]}